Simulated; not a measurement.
{"formula": "FeHfCl6", "space_group": "C2/c", "property": "magnetic ground state among collinear orders", "method": {"name": "r²SCAN+U+rVV10 (U = 2.5 eV on Fe)", "program": "dft", "known_error": "On oxides and halides with a U in our tests, it told rightly whether a magnet has a net moment or is an antiferromagnet in 158 of 184, missed measured ordered moments by 0.3 μB on average, and gave an order to 10 of 11 that really have none. Its competing phases and elements may have used one too. Put on one zero, their energies agreed within 0.13 meV per atom in nine of ten, but about one magnetic run in fifty ended in another state."}, "notes": ["The moments are spins alone, and a site's is that within a sphere whose radius is about 0.4 of its atom's shortest bond.", "A label such as Cl1 counts that element's sites, in the structure's order.", "The values with spin–orbit coupling rest on a further run, with no atom moved and the spins started along c. All the others leave it out.", "The crystal's structure is within 0.1 Å of space group P-31c.", "In our tests on five chlorides and bromides, the gap in r²SCAN with a U was up to 1.5 eV too narrow.", "With a U, an order of the d orbitals can distort a crystal far more than it really does."], "caution": "Some of these results are doubtful; see the notes after them.", "values": {"magnetic_order": "antiferromagnetic", "kind_of_order_is_decided_in_this_method": false, "net_moment_μB_per_formula_unit": 0.0, "site_moments_μB": {"Fe": [3.61, -3.61], "Cl1": [0.04, -0.04], "Cl3": [0.03, -0.03]}, "with_spin_orbit": {"sizes_of_spin_moments_μB": {"Fe": 3.61}}, "without_it_on_the_same_k_points": {"sizes_of_spin_moments_μB": {"Fe": 3.61}}, "list_of_orders": [{"order": "the ground state's order (spins opposed in all of the Fe–Fe pairs at 5.84 Å and none at 6.26 Å)", "energy_meV_per_magnetic_atom": -0.4}, {"order": "spins opposed in none of the Fe–Fe pairs at 5.84 Å and 2/3 at 6.26 Å", "energy_meV_per_magnetic_atom": -0.4}, {"order": "spins opposed in half of the Fe–Fe pairs at 5.84 Å and 2/3 at 6.26 Å", "energy_meV_per_magnetic_atom": -0.4}, {"order": "spins opposed in all of the Fe–Fe pairs at 5.84 Å and 2/3 at 6.26 Å", "energy_meV_per_magnetic_atom": -0.3}, {"order": "parallel spins", "energy_meV_per_magnetic_atom": 0}]}, "structure": {"cell": {"a": 6.262, "b": 10.839, "c": 11.688, "beta": 90.21}, "sites": [["Fe", "4e", 0, 0.0005, 0.25], ["Hf", "4e", 0, 0.3363, 0.25], ["Cl", "8f", 0.1467, 0.1691, 0.3695], ["Cl", "8f", 0.1721, 0.4893, 0.3724], ["Cl", "8f", 0.1773, 0.1581, 0.8695]], "relaxed_in": "r²SCAN+U+rVV10 (U = 2.5 eV on Fe)", "starting_structure": "a measured one from the Crystallography Open Database"}, "ground_state": {"method": "r²SCAN+U+rVV10", "program": "dft", "energy_above_hull_meV_per_atom": 0}, "notes_on_the_results": {"notes": ["By their coarse meshes of k-points, the list's energies can be several meV off.", "The lowest orders that were compared lie within 1 meV per magnetic atom of each other, so in this method the crystal would order only below about 10 K, if at all, unless other pairs of spins couple more strongly.", "The crystal's relaxation began in space group P-31c with 16 atoms in the primitive cell, and didn't keep that symmetry.", "The magnetic order is undecided, since the lowest states are too close to rank with confidence. One of them has a net moment of 4.0 μB per formula unit, and the values are for another. Spins are opposed in all of the Fe–Fe pairs at 5.84 Å and in none at 6.26 Å. The spins form alternating (001) layers, 5.8 Å apart.", "This is the lowest state found from ten collinear starts. The list's distances and energies, per Fe, are from rougher runs with fewer k-points, on the structure relaxed from parallel spins. With the full k-points, and relaxed only where that promised a gain, this state lies 0.4 meV per Fe below parallel spins. Relaxing this order promised next to no gain, so its structure is the one to which the parallel start relaxed. In the rougher runs, an opposed order at −0.3 meV per Fe has a gap in r²SCAN+U+rVV10 that is 0.10 eV wider than parallel spins'. The list leaves out further states, from −0.2 up.", "The electrons with a U may settle in several states, and this is the lowest that a search found in this cell. The orbitals with a U have less symmetry than the starting structure, and the atoms were free to follow. A run that starts from free atoms' orbitals, with high parallel spins, ends instead in another insulating state. That lies 3 meV per atom above the lowest state that a search of the orbitals finds, with both on a starting guess that a learned potential had relaxed and DFT hadn't."]}}